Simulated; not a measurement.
{"formula": "BaGeO3", "space_group": "P2_12_12_1", "property": "point defect", "of": {"defect": "interstitial Ba"}, "method": {"name": "r²SCAN supercell at one k-point, searched from several starting structures in PBEsol, relaxed in VASP, given its energies by single points in our DFT code, corrected for its size, and set against HSE06's band edges", "program": "VASP 6.6.1 for the supercells' structures, with our DFT code for their energies, our DFT code for the band edges and the permittivity, and pydefect 0.10.1 for the correction", "known_error": "This sort of defect wasn't checked systematically, but donors' levels deeper than 0.1 eV were 0.4 eV from measured ones on average, and anion vacancies' 0.6 eV; formation energies were 0.5 eV off for Schottky and Frenkel pairs, nearly all in halides, and a like calculation of neutral oxygen vacancies was 0.8 eV off. All those tests but the oxygen vacancies' had VASP's energies for the supercells, and not our DFT code's. The cells weren't relaxed again in our DFT code, which would usually change the energies only slightly."}, "notes": ["Charges from +2 to 0 were calculated, in a supercell of 80 atoms whose images lie 10.9 Å apart. There, at one mean-value k-point, away from Γ, VASP relaxed six defect structures with PBEsol, and then, with r²SCAN, the best at each charge that the defect held. A relaxation stops, often at its first step in the second functional, once it is predicted to gain under 4 meV more in the first or 8 meV in the second, and that gain is counted. One that runs out of steps may have up to 50 meV left. The size correction (after Kumagai and Oba) uses a static permittivity of 10.2 to 11.7 by axis.", "Only its likeliest places were calculated, so a lower one may have been missed. Only the nearest neighbours are listed, so longer bonds may be left out. HSE06 often makes so wide a gap too narrow, by a few tenths of an eV or, in the widest, by over 2 eV, so levels may lie further from one edge or both than is given, and one just inside the true gap may be missed. The edges' error also passes into the formation energies of charged states, and of those with a shallow or localised carrier.", "The remaining notes are on the crystal's structure and ground state.", "A real form can lie above another if it is made at high pressure or temperature. DFT can also misrank two forms, as r²SCAN puts rutile above anatase, and hcp Co above bcc.", "The gap in r²SCAN is typically 20 to 30% too narrow, by our tests."], "caution": "Some of these results are doubtful; see the notes after them.", "structure": {"cell": {"a": 4.625, "b": 5.735, "c": 12.875}, "sites": [["Ba", "4a", 0.2237, 0.1828, 0.3606], ["Ge", "4a", 0.1742, 0.8074, 0.5762], ["O", "4a", 0.2099, 0.2865, 0.9492], ["O", "4a", 0.2368, 0.1026, 0.5884], ["O", "4a", 0.2443, 0.6156, 0.6757]], "relaxed_in": "r²SCAN", "starting_structure": "a calculated one from the Materials Project"}, "values": {"host_band_gap_eV": 5.49, "stable_charges": [2, 1], "further_charges_may_be_stable": true, "transition_levels": [{"charges": "+2/+1", "above_valence_band_eV": null, "below_conduction_band_eV": null}], "formation_energy_with_fermi_level_at_valence_band_top_eV": {"+2": -3.67, "+1": null}, "formation_energy_with_fermi_level_in_mid_gap_eV": 1.81, "growth_for_these_energies": {"favours_the_defect": "most", "chemical_potentials_from_elements_at_0_K_eV": {"Ba": -3.66}, "in_equilibrium_with": ["elemental Ge", "solid Ba₂GeO₄ from the Materials Project"]}, "opposite_growth": {"chemical_potentials_from_elements_at_0_K_eV": {"Ba": -5.69}, "in_equilibrium_with": ["O₂ gas at 1000 K and 1 bar", "solid BaGe₄O₉ from the Materials Project"], "adds_to_formation_energy_eV": 2.03}, "unpaired_electrons": {"+2": 0, "+1": 1}}, "ground_state": {"method": "r²SCAN", "program": "our DFT code", "energy_above_hull_meV_per_atom": 15, "magnetic_order": "none"}, "notes_on_the_results": {"notes": ["Aligned by the mean electrostatic potential, HSE06's valence-band top lies 0.80 eV below r²SCAN's, and its conduction-band bottom 0.34 eV above r²SCAN's, whose gap is 4.35 eV with the supercell's settings. Unless it is said below, a deep level stays put while those edges move, so its depth changes by that edge's shift.", "The formation energies and levels are from single points in our DFT code with r²SCAN, at the same k-point, on the structures that VASP relaxed: the perfect cell's and the defect's at a charge of +2, and also as the trapped electron distorts it. The elements' energies are our DFT code's too, as the chemical potentials are. The structures, the spins, the orbitals that decide which states count, the band masses and the relaxation that follows a capture are VASP's. So are r²SCAN's own gap and band edges above.", "It isn't known whether the defect can turn negative.", "At a charge of +2, it has 5 O at 2.41 to 2.75 Å. At a charge of +1 the defect has the localised electron. 36% of its orbital is on one Ge, with 46% in all on three O nearby. The Ge's 4 bonds to O, of 1.75 to 1.87 Å, lengthen by between 0.06 and 0.22 Å. The Ge moves 0.23 Å relative to those neighbours.", "From its element at 0 K, whatever else that would form, it costs 3.66 eV less.", "The following capture's numbers are only for information, and aren't settled, since the energy of one of its two charges isn't. At a charge of +1 the defect can capture a hole from the valence-band top, which frees 4.28 eV. The atoms then move, by 7.6 amu^½ Å in mass-weighted distance, and give 2.08 eV to phonons, so the emission peaks at 2.20 eV. Of that relaxation, 0.36 eV is the correction for the cell's size, mostly for the ions' polarisation beyond it. The motion and its forces are only those within the cell. By the forces that set off that motion, the phonons' mean energy is 52 meV, and so the Huang–Rhys factor is 40. That makes the band 0.77 eV wide at half its height in the cold, and 0.89 eV at 300 K. The two states' parabolas cross 0.58 eV up, which is the classical barrier to capture without light. Any error in HSE06's gap passes into these energies.", "At a charge of +1 the electron is loosely trapped. In our tests such ones came out up to 1.1 eV deeper than in HSE06, so that charge's energy and levels aren't settled. Whether a charge more negative than +1 is stable isn't known, since that turns on an energy that this method can't give.", "These numbers aren't settled, and are only for information. With the Fermi level at the valence-band top, the formation energy came out at 0.60 eV at a charge of +1 and 6.04 eV or less at 0. A bound isn't a run's energy, but that of the next charge with a weakly bound carrier added. A localised carrier's energy is from an orbital of the distorted cell without it, and moves with its band edge from r²SCAN to HSE06. Counted from the valence-band top, the runs put the level (+2/+1) at 4.28 eV.", "O₂ is taken as no richer than at 1000 K and 1 bar, and all else is at 0 K. With the Fermi level less than 1.84 eV above the valence-band top its energy is below zero, so it would form until it had pushed the Fermi level back.", "The remaining notes are on the crystal's structure and ground state.", "The crystal lies 15 meV per atom above another structure of this formula, one from OQMD in space group C2/c."]}, "run_times": {"this_property": ["Our DFT code, r²SCAN single point, 4 runs: from 19 s (20 atoms, 24 k-points) to 66 s (81 atoms, 1 k-point, charged cell) on 4 vCPUs (Intel Xeon), summing to 2.9 min.", "Our DFT code, HSE06 single point with band energies (20 atoms, 18 k-points, bands at 2 k-points): 2.7 min on 16 vCPUs (Intel Xeon).", "Our DFT code, r²SCAN single point with band energies, 2 runs (20 atoms, 64 k-points): 25 s (bands at 4 k-points) and 40 s (bands at 14 k-points) on 4 vCPUs (Intel Xeon).", "Our DFT code, r²SCAN DFPT Γ-point phonons, permittivity and Born charges with their ground state (20 atoms, 24 k-points, further k-points of its own for the field's response): 7.3 min on 4 vCPUs (Intel Xeon Platinum 8259CL).", "pydefect, finite-size charge corrections, 14 runs: 2 to 4 s each on 4 vCPUs (AMD EPYC), summing to 48 s.", "Its runs, timed or not, include those on the perfect crystal, and any on an element, but not those behind its hull of competing phases."]}}